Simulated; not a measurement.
{"formula": "HfZr2Ga", "space_group": "P4/mmm", "property": "optical response and colour of a metal", "method": {"name": "r²SCAN", "program": "dft", "known_error": "In our tests on 21 metals, its reflectance near 633 nm missed the measured one by 4 percentage points in the median, but by 19 to 28 in copper, TiN and AuAl₂, and in an earlier test by 38 in VN."}, "notes": ["The spectrum is that of independent particles, without local fields or spin–orbit coupling. The free electrons' damping isn't calculated, but taken as 0.1 eV. The transitions between bands are smeared by 0.1 eV, and their lifetimes, which would smooth peaks and dips, are left out.", "A reflectance is a flat surface's at normal incidence, and the colour is that of its mirror reflection in daylight. They and ε are means over polarisations. The film is free-standing and has that mean ε, and the sunlight is AM1.5G. The sphere is far smaller than the wavelength, and a value for a range is a mean over photon energy.", "The lowest plasmon is taken as the first energy at which ε₁ rises through zero with an ε₂ under 2, or under 5 if that zero is sharp. The strongest peak of energy loss can lie far higher. Over 8 eV ε₁ often grazes zero, so the plasmon can be many eV wide, and another zero could have counted. Its energy hasn't been tested against measurement."], "structure": {"cell": {"a": 4.331, "c": 4.321}, "sites": [["Hf", "1a", 0, 0, 0], ["Zr", "2e", 0, 0.5, 0.5], ["Ga", "1c", 0.5, 0.5, 0]], "relaxed_in": "r²SCAN", "starting_structure": "a calculated one from the Alexandria database"}, "values": {"unscreened_plasma_energy_of_free_electrons_eV": 4.05, "least_unscreened_plasma_energy_over_polarisations_eV": 3.88, "polarisation_of_plasmon_and_onset": "none, as they are those of the mean ε", "lowest_plasmon_eV": 16.62, "interband_onset_eV": null, "reflectance_percent": {"450 nm": 57, "550 nm": 58, "633 nm": 58, "650 nm": 60}, "permittivity_at_633_nm": {"ε1": -3.3, "ε2": 22}, "interband_ε2": {"0.5 eV": 66, "0.75 eV": 60, "1 eV": 57, "1.25 eV": 39, "1.5 eV": 32, "2 eV": 22, "3 eV": 15, "5 eV": 7.8}, "plasmonic_quality_−ε1/ε2_at_633_nm": 0.15, "colour_CIELAB": {"L*": 80, "a*": 0, "b*": 1, "C*": 1}, "sunlight_absorbed_by_an_opaque_piece_percent": 38, "daylight_through_a_10_nm_film_percent": 20, "width_of_hyperbolic_range_eV": 0.0, "absorption_of_a_small_sphere_in_water_um2_per_um3": {"400 to 700 nm": 14, "700 to 1350 nm": 4.0}, "mean_interband_ε2_from_800_to_2500_nm": 51}, "ground_state": {"method": "r²SCAN", "program": "dft", "energy_above_hull_meV_per_atom": 83, "magnetic_order": "none"}, "notes_on_the_results": {"notes": ["The free electrons' plasma energy is 4.05 eV (4.1 across c and 3.9 along c). The mean ε₁ first rises through zero at 0.67 eV, but with an ε₂ of 68 that is too damped to count as a plasmon. The lowest zero that is sharp, or has little loss, is the plasmon at 16.62 eV.", "Up to 8 eV, the mean ε₂ of the transitions between bands has a local peak of 8.7 at 7.1 eV. It is already over 1 at 0.3 eV, the lowest energy that is looked at, so no onset is given. A clear window, in which it stays under 1 just above the plasmon, is looked for only where the plasmon lies under 5 eV.", "The absorption of a small sphere of it in water has no strong, clear peak between 0.5 and 5 eV, but rises to 69 μm² per μm³ by 5 eV. The sphere's plasmon needs ε₁ near −3.5 and a small ε₂.", "From 5.72 eV to 6.03 eV, ε₁ is negative for one polarisation and positive for another, and that is the widest of several such stretches. But to count as hyperbolic it has to be larger in size than ε₂ in both, and no such range is 0.05 eV wide. Within that stretch it comes nearest at 5.85 eV, where ε is −0.62 + 7.6i across c and 0.59 + 7.0i along c."]}, "run_times": {"this_property": ["r²SCAN single point with independent-particle optics (4 atoms, 686 k-points, 71 bands, k·p interpolation between the k-points): 38 s on 4 vCPUs (AMD EPYC)."]}}